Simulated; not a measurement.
{"step": "Ge–H → bare Ge + H on a nearby anion", "site": "a dangling bond on Ge, backed by two O and one Ge", "place": "1.1 Å into the amorphous GeO₂ from interface 1, Ge(001) under GeO₂", "stack": "GeO₂ on Ge(001) (model 2)", "model": "The clean cell has 192 atoms and is 11.4 × 11.4 Å in the plane. It repeats 18 Å of Ge and 10 Å of amorphous GeO₂, with no vacuum. In the plane the Ge has r²SCAN's lattice constant (a = 5.677 Å). The film is one small, fully bonded network of about 3.7 g/cm³, which stands in for the glass. The channel's atoms with one, two and three bonds to O number 3, 6 and 1 at interface 1, and 3, 3 and 4 at interface 2. The cell is one of 48 networks that were annealed by switching bonds under a model of springs, with four H atoms on chosen sorts of site. The learned potential PET-MAD relaxed the lowest, and r²SCAN chose among eight for a low energy, a clean gap, a small field in the channel and a usual density. The cell was aged until 47 anneals and pushes with PET-MAD proposed nothing that r²SCAN put 0.01 eV lower. r²SCAN then relaxed its atoms and its period. A real interface has many local structures, and this is only one.", "method": "Plane-wave PAW DFT in our DFT code, with waves that fade out about a cutoff of 510 eV and end at 561, the one k-point (¼, ¼, ¼) and 0.01 eV of Gaussian smearing. A model of springs sketched routes for this step, with its possible partners and the sides from which they meet. A learned potential followed those, and proposed 4 routes. The meta-GGA r²SCAN took a single point at each one's top, and relaxed the ends of the lowest 2, with all atoms free in a fixed lattice. It ran a climbing-image nudged elastic band of five inner images on 2 of them, and the one with about the lowest top is given, with a preference for the named bonds and for low ends. The screened hybrid HSE06 then relaxed that route's ends and band again. The values in the double range-separated hybrid HISS are single points on HSE06's structures. The values in the GGA RPBE are single points on r²SCAN's structures. The periodic images of each stage's fitted dipole are removed by this study's own model of layered dielectrics. Every functional's start, top and end were solved with a search for lower electronic states. This is one step at one site of one model, and another mechanism can be lower. The energies have no vibrations, tunnelling or temperature.", "known_errors": "Against 10 measured activation energies of H₂'s reaction with dangling bonds and of the H's loss, with zero-point terms, HSE06 was 0.35 eV off on average (16% of their size). That missed our marks, but beat predicting no change between like cases. The others' mean misses were: HISS 0.36 eV (17%), r²SCAN 0.39 eV (18%). At the Si and Ge of a channel, its barriers counted from H₂ in the gas were on average 0.33 eV too low (21%), and its energies to free an H atom 0.48 eV too high (18%). Some of the measured barriers count from H₂ dissolved in the oxide, which could move that first error by 0.1 eV (6%) either way. Those are all in Si, SiGe, SiC or SiO₂, and no other material's, passivant's or step's energy was checked. In 162 cases drawn at random, a wider search from another seed found a top over 0.1 eV lower in r²SCAN for 11, by up to 1.05 eV (65% of its barrier). In 124 cases, VASP's r²SCAN barrier on the same structures differed by 0.01 eV on average (0.9%).", "notes": ["In HSE06 the program warned that an end may lie above its minimum, which would make the barrier from it too low.", "In r²SCAN another route's end, with the products placed otherwise, lies 0.91 eV under this one's, so the barrier from there is that much higher."], "conventions": "The reaction energy is the end's less the start's. Each is this route's own local minimum, with the reactants or the products side by side, and their lowest form can lie well under it. Atoms keep their numbers in the clean stack, but for added ones and the site's own H, which follow those, and z runs across the layers. Each near atom is given in one periodic image, so a bond may cross the cell's edge. An IAO charge is an atom's charge in our DFT code's intrinsic atomic orbitals.", "bonds_in_HSE06": {"broken": ["Ge99–H193"], "formed": ["O154–H193"]}, "barrier_eV": {"HSE06": 1.12, "HISS": 1.36, "r²SCAN": 1.06, "RPBE": 0.78}, "reverse_barrier_eV": {"HSE06": 0.11, "HISS": 0.17, "r²SCAN": 0.08, "RPBE": 0.04}, "reaction_energy_eV": {"HSE06": 1.01, "HISS": 1.19, "r²SCAN": 0.98, "RPBE": 0.74}, "agreement_of_the_functionals": {"spread_of_the_barrier": "0.58 eV, or 52% of HSE06's barrier", "all_give_the_reaction_energy_one_sign": true}, "paths": {"HSE06": {"distance_along_it_angstrom": [0.0, 1.32, 2.75, 4.08, 4.9, 5.78, 6.92], "uncorrected_energy_eV": [0.0, 0.01, 0.09, 1.13, 1.02, 1.03, 1.03], "lengths_angstrom": {"Ge99–H193": [1.52, 1.52, 1.52, 1.88, 2.3, 2.36, 2.45], "O154–H193": [2.86, 2.71, 2.42, 1.21, 1.01, 1.0, 0.99]}}, "r²SCAN": {"distance_along_it_angstrom": [0.0, 1.45, 2.98, 4.43, 5.36, 6.54, 7.74], "uncorrected_energy_eV": [0.0, 0.02, 0.08, 1.07, 1.0, 1.02, 1.0], "lengths_angstrom": {"Ge99–H193": [1.52, 1.52, 1.51, 1.89, 2.26, 2.37, 2.53], "O154–H193": [2.89, 2.7, 2.48, 1.21, 1.02, 1.0, 0.99]}}}, "hydrogen's_vibrations_in_r²SCAN": {"moving_atoms_with_all_others_held": ["H193"], "harmonic_modes_per_cm": {"start": [637, 726, 2122], "top": ["819i", 917, 1180], "end": [517, 1041, 3142]}, "zero_point_energy_to_add_eV": {"barrier": {"H": -0.086, "D": -0.061}, "reverse_barrier": {"H": -0.161, "D": -0.114}, "reaction_energy": {"H": 0.075, "D": 0.053}}}, "rates": {"about": "Estimates as (kT/h) exp(−barrier/kT), with any zero-point term above, and with no entropy or tunnelling. They are for atoms that already lie as at that end, so the supply of a reactant isn't in them. A barrier under 0.15 eV has none, nor has a path with no top between its ends, or an end that is held or that lies over a dip. The isotope ratio is from the harmonic partition functions of the modes above. An error of 0.1 eV is a factor of 18 at 125 °C, and of 6 at 400 °C.", "forward at 125 °C": {"log10_per_second": {"HSE06": -0.2, "HISS": -3.2, "r²SCAN": 0.6, "RPBE": 4.1}, "spread_in_decades": 7.3, "rate_over_that_with_D_for_every_moving_H": 2.3}, "forward at 400 °C": {"log10_per_second": {"HSE06": 5.4, "HISS": 3.6, "r²SCAN": 5.9, "RPBE": 8.0}, "spread_in_decades": 4.4, "rate_over_that_with_D_for_every_moving_H": 1.8}}, "electrons_in_HSE06": {"gap of Ge, eV": 0.67, "start": {"iao_charges": {"H193": -0.05, "Ge99": 0.96, "O154": -0.84}}, "top": {"iao_charges": {"H193": 0.22, "Ge99": 0.74, "O154": -0.76}, "localised orbitals over the valence edge of Ge": [{"eV": -0.8, "spin": "both", "filling": 1.0, "largest_shares": {"Ge96": 0.14, "Ge99": 0.1, "H193": 0.08, "Ge1": 0.05}}]}, "end": {"iao_charges": {"H193": 0.39, "Ge99": 0.57, "O154": -0.72}, "localised orbitals over the valence edge of Ge": [{"eV": -0.37, "spin": "both", "filling": 1.0, "largest_shares": {"Ge99": 0.16, "Ge96": 0.14, "Ge125": 0.04, "Ge1": 0.04}}]}}, "ends_in_HSE06": {"start": [{"atom": "H193", "bonds_angstrom": {"Ge99": 1.524}}, {"atom": "Ge99", "bonds_angstrom": {"H193": 1.524, "O133": 1.765, "O165": 1.767, "Ge96": 2.446}, "bond_angles_degrees": [95.8, 105.2, 106.8, 114.2, 116.6, 118.1]}, {"atom": "O154", "bonds_angstrom": {"Ge109": 1.745, "Ge119": 1.748}, "bond_angles_degrees": [120.0]}], "end": [{"atom": "H193", "bonds_angstrom": {"O154": 0.992}}, {"atom": "Ge99", "bonds_angstrom": {"O165": 1.824, "O133": 1.828, "Ge96": 2.59}, "bond_angles_degrees": [83.7, 98.0, 107.4]}, {"atom": "O154", "bonds_angstrom": {"H193": 0.992, "Ge109": 1.861, "Ge119": 1.874}, "bond_angles_degrees": [110.4, 121.9, 122.2]}]}, "near_atoms_in_HSE06_angstrom": {"start": {"H193": [-1.09, -0.85, 0.02], "O154": [1.21, 0.83, 0.25], "Ge99": [-1.24, -1.58, -1.31], "Ge119": [0.23, 2.23, -0.14], "Ge109": [2.68, 1.03, 1.18], "O165": [0.38, -2.12, -1.72], "O166": [1.13, -2.34, 1.17], "O185": [-1.18, 2.0, 0.83], "O181": [-0.38, 2.26, -1.77], "O139": [3.42, -0.53, 1.34], "O157": [1.8, 0.89, -2.7], "O133": [-2.26, -3.01, -1.23], "Ge91": [2.83, -2.12, 0.92], "O135": [-3.95, -1.11, -0.04], "O137": [2.26, 1.57, 2.78], "Ge96": [-2.55, -0.44, -3.03], "O136": [3.58, 2.27, 0.32], "O149": [1.15, 3.71, 0.07], "Ge126": [0.78, -3.28, -2.98], "Ge130": [-2.32, -4.12, 0.09], "Ge107": [2.89, 3.88, 0.06], "O144": [-3.12, -0.58, 2.53], "O138": [-0.77, -3.95, -3.42]}, "top, those over 0.1 Å from the start": {"H193": [0.0, 0.0, 0.0], "O154": [0.66, 0.96, 0.35], "Ge99": [-0.84, -1.35, -1.01], "Ge119": [-0.1, 2.5, -0.27], "Ge109": [2.31, 0.94, 1.11], "O165": [0.63, -2.09, -1.74], "O166": [0.96, -2.52, 1.02], "O185": [-1.6, 2.49, 0.55], "O181": [-0.45, 2.39, -1.94], "O139": [3.02, -0.58, 0.82], "O133": [-1.9, -2.8, -0.9], "Ge91": [2.66, -2.29, 0.71], "O135": [-3.53, -0.79, 0.32], "O137": [2.05, 1.17, 2.79], "Ge96": [-2.39, -0.53, -2.89], "O136": [3.15, 2.22, 0.27], "O149": [0.92, 3.86, 0.06], "Ge130": [-2.26, -4.09, 0.17], "Ge107": [2.67, 3.91, 0.06], "O144": [-3.57, -1.13, 3.14]}, "end, those over 0.1 Å from the start": {"H193": [0.54, 0.06, 0.3], "Ge99": [-0.97, -1.4, -0.96], "Ge119": [0.11, 2.38, -0.2], "O165": [0.54, -2.1, -1.71], "O181": [-0.41, 2.36, -1.83], "O133": [-2.04, -2.88, -1.11], "Ge91": [2.86, -2.21, 0.88], "O137": [2.18, 1.46, 2.79], "Ge96": [-2.45, -0.5, -2.9], "O136": [3.48, 2.23, 0.28]}}, "other_routes_in_r²SCAN": ["Its top lies 0.11 eV over the given one's."], "run_times": ["r²SCAN relaxation in our DFT code (192 atoms): 68 s on 16 vCPUs (AMD EPYC).", "r²SCAN single point with a search for lower states in our DFT code, 4 runs (192 atoms): 164 to 413 s each on 16 vCPUs (AMD EPYC, Intel Xeon).", "sketches of the reaction's routes from a model of springs: 6 s on 2 vCPUs (Intel Xeon).", "searches for saddles and their ends with a learned potential, and not DFT (192 atoms): 23 s on one shared H100.", "r²SCAN single point in our DFT code, 4 runs (192 atoms): 76 to 214 s each on 16 vCPUs (AMD EPYC, Intel Xeon).", "r²SCAN relaxation of a reaction's end in our DFT code, 4 runs (192 atoms): 143 to 258 s each on 16 vCPUs (AMD EPYC, Intel Xeon, Intel Xeon 6975P-C).", "r²SCAN elastic band in our DFT code, 2 runs (192 atoms): 607 to 1,147 s each on 32 vCPUs (AMD EPYC, Intel Xeon).", "HSE06 relaxation in our DFT code (192 atoms): 273 s on 32 vCPUs (AMD EPYC).", "HSE06 single point with a search for lower states in our DFT code (192 atoms): 41 s on one H200.", "HSE06 relaxation of a reaction's end in our DFT code, 2 runs (192 atoms): 346 to 347 s each on 32 vCPUs (Intel Xeon).", "HSE06 elastic band in our DFT code (192 atoms): 2,172 s on 32 vCPUs (AMD EPYC).", "HSE06 single point with a search for lower states in our DFT code, 3 runs (192 atoms): 787 to 1,859 s each on 32 vCPUs (AMD EPYC, Intel Xeon).", "HISS single point with a search for lower states in our DFT code, 3 runs (192 atoms): 726 to 3,119 s each on 32 vCPUs (AMD EPYC, Intel Xeon).", "HISS single point with a search for lower states in our DFT code (192 atoms): 61 s on one H200.", "RPBE single point with a search for lower states in our DFT code, 4 runs (192 atoms): 111 to 229 s each on 16 vCPUs (AMD EPYC, Intel Xeon).", "r²SCAN displacements of hydrogen in our DFT code, 3 runs (192 atoms): 214 to 243 s each on 16 vCPUs (AMD EPYC)."]}